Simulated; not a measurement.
{"formula": "Al17O21N3", "space_group": "P1", "property": "surface energy and band edges", "of": {"face": "(0 1 0)", "terminations": ["3 O, with O at 0.12 Å, Al at 0.34 Å, 3 Al at 0.58 Å, Al at 0.88 Å and O at 1.20 Å beneath it as cut", "3 O, with O at 0.10 Å, Al at 0.36 Å, 3 Al at 0.62 Å, Al at 0.89 Å and O3N at 1.28 Å beneath it as cut"]}, "method": {"name": "r²SCAN on a slab", "program": "dft"}, "notes": ["The cut breaks 15.3 Al–O (1.82 to 1.98 Å) bonds per nm², for the two new faces together.", "The slab's two sides differ, so its energy and stress are their means, and any pair of numbers is in the order of the terminations.", "The slab is bare and stoichiometric. A learned potential (PET-OMat) chose its cut.", "The remaining notes are on the crystal's structure and ground state.", "The gap in r²SCAN is typically 20 to 30% too narrow, by our tests."], "caution": "Some of these results are doubtful; see the notes after them.", "values": {"mean_surface_energy_J_per_m2": null, "ionisation_energy_eV": null, "electron_affinity_eV": null}, "structure": {"cell": {"a": 5.656, "b": 7.923, "c": 9.643, "alpha": 66.24, "beta": 73, "gamma": 89.6}, "sites": [["Al", "1a", 0, 0, 0], ["Al", "1a", 0.0035, 0.9971, 0.5058], ["Al", "1a", 0.0824, 0.7012, 0.8335], ["Al", "1a", 0.1705, 0.1707, 0.6706], ["Al", "1a", 0.1809, 0.6571, 0.1637], ["Al", "1a", 0.2632, 0.6252, 0.5082], ["Al", "1a", 0.3358, 0.3366, 0.8489], ["Al", "1a", 0.3517, 0.3309, 0.3306], ["Al", "1a", 0.419, 0.0327, 0.1677], ["Al", "1a", 0.5026, 0.9963, 0.5072], ["Al", "1a", 0.5951, 0.9652, 0.8413], ["Al", "1a", 0.6521, 0.6619, 0.6833], ["Al", "1a", 0.6692, 0.6589, 0.1627], ["Al", "1a", 0.744, 0.3687, 0.505], ["Al", "1a", 0.8243, 0.3295, 0.8465], ["Al", "1a", 0.8287, 0.8228, 0.3447], ["Al", "1a", 0.9233, 0.294, 0.1779], ["O", "1a", 0.0096, 0.2475, 0.0021], ["O", "1a", 0.0145, 0.2391, 0.5029], ["O", "1a", 0.1456, 0.904, 0.1723], ["O", "1a", 0.1682, 0.4164, 0.1891], ["O", "1a", 0.1678, 0.4046, 0.6833], ["O", "1a", 0.1694, 0.9242, 0.6612], ["O", "1a", 0.3206, 0.089, 0.843], ["O", "1a", 0.3272, 0.0814, 0.3427], ["O", "1a", 0.338, 0.5754, 0.8327], ["O", "1a", 0.3429, 0.5828, 0.3256], ["O", "1a", 0.4944, 0.7577, 0.0202], ["O", "1a", 0.504, 0.2407, 0.9958], ["O", "1a", 0.6619, 0.4175, 0.6837], ["O", "1a", 0.6679, 0.4205, 0.1813], ["O", "1a", 0.6804, 0.9111, 0.6662], ["O", "1a", 0.6897, 0.9046, 0.1726], ["O", "1a", 0.8415, 0.0676, 0.3468], ["O", "1a", 0.8399, 0.5764, 0.8219], ["O", "1a", 0.8477, 0.5951, 0.326], ["O", "1a", 0.9982, 0.7589, 0.5003], ["O", "1a", 1.0001, 0.7455, 0.0138], ["N", "1a", 0.4823, 0.2355, 0.5063], ["N", "1a", 0.5239, 0.7585, 0.506], ["N", "1a", 0.8615, 0.0944, 0.8359]], "relaxed_in": "r²SCAN", "starting_structure": "a calculated one from the Materials Project", "slab": {"atoms": 123, "thickness_A": 21.6, "surface_cell": {"a": 5.66, "b": 9.64, "gamma": 107.0}}}, "ground_state": {"method": "r²SCAN", "program": "dft", "energy_above_hull_meV_per_atom": 52, "magnetic_order": "none"}, "notes_on_the_results": {"notes": ["As cut, the slab has an electric field inside, from a polar cut or from charge that passes between its sides, and it wasn't relaxed. Another termination of this face needn't have one. Such a field tilts a slab's levels, and makes its energy depend on its thickness. So its figures are unreliable, and none is given as a value."], "on_the_method": {"known_error": "None applies, since it gives no value."}}, "run_times": {"this_property": ["The learned potential PET-OMat, first guess at the structure, which DFT may not use (41 atoms): 11 s on 4 vCPUs (Intel Xeon).", "The learned potential PET-OMat, screening and relaxations of candidate slabs, 7 runs: from 1.8 min (at most 128 atoms, 1 face) to 11 min (at most 128 atoms, 12 faces) on 16 vCPUs, summing to 32 min.", "r²SCAN single point, 23 runs: from 13 s (41 atoms, 36 k-points) to 4.5 min (123 atoms, 42 k-points, cell with vacuum) on 16 vCPUs (AMD EPYC), summing to 36 min.", "r²SCAN relaxation in a fixed cell, 2 runs (6 k-points, cell with vacuum, 6 steps): 35 s (82 atoms) and 49 s (123 atoms) on 16 vCPUs (AMD EPYC).", "r²SCAN single point with band energies, 2 runs: 8 s (41 atoms, 36 k-points, bands at 1 k-point) and 91 s (123 atoms, 9 k-points, bands at 17 k-points, cell with vacuum) on 16 vCPUs (AMD EPYC).", "r²SCAN single point with band energies (41 atoms, 16 k-points, bands at 1 k-point): 17 s on 4 vCPUs (AMD EPYC).", "HSE06 single point with band energies (41 atoms, 16 k-points, bands at 2 k-points): 29 s on 16 vCPUs (AMD EPYC).", "HSE06 single point (82 atoms, 4 k-points, cell with vacuum): 70 s on 16 vCPUs (AMD EPYC).", "Together these used 19 vCPU-hours.", "These runs were for 6 cuts of its faces together."]}}